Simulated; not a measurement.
{"formula": "Sr3Pd2Ag4", "space_group": "C2/m", "property": "relaxed structure and formation energy", "method": {"name": "r²SCAN", "program": "dft", "known_error": "On alloys and other crystals with few anions or none in our tests, it missed measured formation enthalpies by 0.05 eV per atom and volumes by 1.5% on average. Its competing phases and elements may have used any of our builds. Put on one zero, their energies agreed within 0.13 meV per atom in nine of ten, but about one magnetic run in fifty ended in another state."}, "notes": ["A learned potential took the relaxation's first steps, and DFT finished it. No distortion of lower symmetry was looked for, except any that an order of spins or orbitals brings, so the crystal may be unstable against one.", "The hull is built from a list of measured and predicted phases of these elements, in the same method. Most of those were relaxed by a learned potential and then loosely by DFT, which in a few left the potential's cell as it was.", "In our tests the cohesive energies of 22 transition metals missed by 0.4 eV per atom on average, and a compound carries its elements' errors in proportion.", "The states at the Fermi level are averaged over about 0.1 eV.", "A label such as Sr1 counts that element's sites, in the structure's order.", "The formation energy is relative to fcc Sr (ferromagnetic in r²SCAN, unlike the real metal; the moments lower that metal by about 8 meV per Sr atom), fcc Pd (ferromagnetic in r²SCAN, unlike the real metal; the moments lower that metal by about 10 meV per Pd atom) and fcc Ag.", "Our list of phases has no other structure of this formula, so none was compared."], "structure": {"cell": {"a": 11.462, "b": 4.655, "c": 9.029, "beta": 108.9}, "sites": [["Sr", "2a", 0, 0, 0], ["Sr", "4i", 0.3256, 0, 0.3449], ["Pd", "4i", 0.3966, 0, 0.7275], ["Ag", "4i", 0.0446, 0, 0.3782], ["Ag", "4i", 0.2785, 0, 0.9405]], "relaxed_in": "r²SCAN", "before_relaxation": {"source": "a calculated one from the Alexandria database", "space_group": "C2/m", "cell": {"a": 11.532, "b": 4.719, "c": 9.128, "beta": 109.38}, "sites": [["Sr", "2a", 0, 0, 0], ["Sr", "4i", 0.325, 0, 0.3456], ["Pd", "4i", 0.3978, 0, 0.7278], ["Ag", "4i", 0.044, 0, 0.3775], ["Ag", "4i", 0.2788, 0, 0.9406]]}}, "values": {"formation_energy_eV_per_atom": -0.371, "energy_above_hull_meV_per_atom": 41, "cohesive_energy_eV_per_atom": 3.16, "band_gap_eV": 0.0, "states_at_fermi_level_per_eV_per_atom": 0.31, "unenhanced_sommerfeld_coefficient_mJ_per_K2_per_mol_of_atoms": 0.73, "density_g_per_cm3": 6.61, "volume_Å3_per_atom": 25.32, "magnetic_order": "none", "dimensions_of_bonding": 3, "is_polar": false, "nearest_neighbours_Å": {"Pd–Ag": 2.68, "Sr–Pd": 3.28, "Sr–Ag": 3.29}, "neighbours": {"Sr1": "8 Ag (2 at 3.29, 4 at 3.36 and 2 at 3.40 Å) and 4 Pd at 3.31 Å", "Sr2": "4 Pd (1 at 3.28, 2 at 3.35 and 1 at 3.45 Å) and 8 Ag at 3.33 to 3.51 Å", "Pd": "3 Ag (2 at 2.68 and 1 at 2.69 Å) and 6 Sr at 3.28 to 3.45 Å", "Ag1": "2 Pd at 2.68 Å, 1 Ag at 2.71 Å and 6 Sr at 3.29 to 3.39 Å", "Ag2": "1 Pd at 2.69 Å, 2 Ag at 2.73 Å and 6 Sr at 3.36 to 3.51 Å"}, "lowest_mixture_of_other_formulas": [{"formula": "SrAg2", "space_group": "Imma", "share_of_atoms": 0.667, "formation_energy_eV_per_atom": -0.287, "structure_is_from": "the Materials Project"}, {"formula": "SrPd2", "space_group": "Fd-3m", "share_of_atoms": 0.333, "formation_energy_eV_per_atom": -0.661, "structure_is_from": "the Materials Project"}], "energy_above_that_mixture_meV_per_atom": 41}, "notes_on_the_results": {"notes": ["No lower state came from starting with parallel spins."]}, "run_times": {"relaxation_and_ground_state": ["The learned potential PET-MAD, first guess at the structure, which DFT may not use (9 atoms): 12 s on 4 vCPUs (AMD EPYC).", "r²SCAN single point, 2 runs (9 atoms): 15 s (50 k-points, spin-polarised) and 16 s (162 k-points, light settings) on 4 vCPUs (AMD EPYC).", "r²SCAN single point, 3 runs (9 atoms): from 9 s (162 k-points, spin-polarised, light settings) to 15 s (480 k-points) on 16 vCPUs (AMD EPYC), summing to 33 s.", "r²SCAN relaxation (9 atoms, 192 k-points, 4 steps): 11 s on 16 vCPUs (AMD EPYC).", "r²SCAN single point with band energies (9 atoms, 240 k-points, bands at 282 k-points): 28 s on 16 vCPUs (AMD EPYC).", "Together these used 22 vCPU-minutes."]}}